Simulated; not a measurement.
{"formula": "Sc6Co2Ga", "space_group": "Immm", "property": "magnetic ground state among collinear orders", "method": {"name": "r²SCAN", "program": "dft", "known_error": "On metals of V to Ni other than oxides and halides in our tests, it told rightly whether a magnet has a net moment or is an antiferromagnet in 82 of 96, made strong magnets' net moments 14% too large on average, and gave moments to 13 of 22 that have no magnetic order. Its competing phases and elements may have used any of our builds. Put on one zero, their energies agreed within 0.13 meV per atom in nine of ten, but about one magnetic run in fifty ended in another state."}, "notes": ["The moments are spins alone, and a site's is that within a sphere whose radius is about 0.4 of its atom's shortest bond.", "A label such as Sc1 counts that element's sites, in the structure's order.", "r²SCAN puts the magnetic metals Cr, Fe and Co too low in energy beside many of their compounds, so one that has been made can seem unstable, most of all where that element is among its competing phases.", "Plain r²SCAN's moments in the antiferromagnetic metals that we tested were about right where the measured ones are large, but 1 to 2 μB too high where those are about 2 μB or less. Plain r²SCAN also gives moments, small or large, to many metals that have no magnetic order."], "caution": "Some of these results are doubtful; see the notes after them.", "structure": {"cell": {"a": 8.657, "b": 8.816, "c": 9.122}, "sites": [["Sc", "8l", 0, 0.2988, 0.2396], ["Sc", "8m", 0.1936, 0, 0.1745], ["Sc", "8n", 0.2795, 0.3166, 0], ["Co", "4g", 0, 0.1566, 0], ["Co", "4i", 0, 0, 0.3801], ["Ga", "2b", 0, 0.5, 0.5], ["Ga", "2d", 0.5, 0, 0.5]], "relaxed_in": "r²SCAN", "starting_structure": "a calculated one from the Alexandria database"}, "values": {"magnetic_order": "antiferromagnetic", "kind_of_order_is_decided_in_this_method": false, "net_moment_μB_per_formula_unit": 0.0, "site_moments_μB": {"Sc1": [0.07, -0.07], "Sc2": [0.09, -0.09], "Co1": [0.36, -0.36], "Co2": [0.39, -0.39]}, "list_of_orders": [{"order": "the ground state's order (spins opposed in all of the Co1–Co2 pairs at 5.38 Å and all of the Co2–Co2 pairs at 6.62 Å)", "energy_meV_per_magnetic_atom": -1.3}, {"order": "spins opposed in half of the Co1–Co2 pairs at 5.38 Å and half of the Co2–Co2 pairs at 6.62 Å", "energy_meV_per_magnetic_atom": -0.9}, {"order": "parallel spins on Co2 (0.2 μB on only half of the Co)", "energy_meV_per_magnetic_atom": 0}]}, "ground_state": {"method": "r²SCAN", "program": "dft", "energy_above_hull_meV_per_atom": 28}, "notes_on_the_results": {"notes": ["By their coarse meshes of k-points, the list's energies can be several meV off.", "The magnetic order is undecided, since the lowest states are too close to rank with confidence. The values are for one of them. Spins are parallel out to 3.73 Å, and opposed in all of the Co1–Co2 pairs at 5.39 Å and in none at 5.82 Å. The spins form alternating (100) layers, 4.3 Å apart. DFT often gives a metal weak moments that the real one lacks, so this one's may not be real.", "This is the lowest state found from nine collinear starts. The list's distances and energies, per Co, are from rougher runs with fewer k-points, on the structure relaxed from parallel spins. With the two compared states relaxed and with the full k-points, this state lies 2.2 meV per Co below parallel spins. The list leaves out further states, from 0.0 up."]}}